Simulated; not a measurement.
{"formula": "Y2Zr8O19", "space_group": "P-4m2", "property": "spin–orbit splittings at the band edges", "method": {"name": "r²SCAN with spin–orbit coupling", "program": "dft", "known_error": "In our tests on 11 semiconductors with no atom heavier than tellurium, r²SCAN's split-off energies were typically 5% under the measured ones (in Carrier and Wei, arXiv:cond-mat/0403409), while its gaps are usually too narrow, and its spin splittings have had only one test against measurement (Sakano et al., arXiv:1205.3005)."}, "notes": ["The bands, and so the gap, were made self-consistent with spin–orbit coupling, with no atom moved.", "Coordinates of k are in the reciprocal axes of the conventional cell.", "The remaining notes are on the crystal's structure and ground state.", "The gap in r²SCAN is typically 20 to 30% too narrow, by our tests."], "values": {"r²SCAN_gap_without_the_coupling_eV": 2.71, "r²SCAN_gap_with_the_coupling_eV": 2.71, "valence_top_at": "near k = (0.08, 0, 0)", "conduction_bottom_at": "A", "valence_spin_splitting_meV": 0, "conduction_spin_splitting_meV": 0, "conduction_spin_splitting_coefficient_α_eV_Å": "under 0.05"}, "measured": ["Measured on Zr0.8Y0.2O1.9 (alloy, Fm-3m): optical gap 6.0 eV (direct allowed transition fit; aerosol-assisted CVD film, Tauc plot)."], "structure": {"cell": {"a": 3.623, "c": 26.03}, "sites": [["Y", "2g", 0, 0.5, 0.4415], ["Zr", "2g", 0, 0.5, 0.0488], ["Zr", "2g", 0, 0.5, 0.2454], ["Zr", "2g", 0, 0.5, 0.6555], ["Zr", "2g", 0, 0.5, 0.8532], ["O", "1a", 0, 0, 0], ["O", "1b", 0.5, 0.5, 0], ["O", "1c", 0.5, 0.5, 0.5], ["O", "2e", 0, 0, 0.1017], ["O", "2e", 0, 0, 0.2028], ["O", "2e", 0, 0, 0.3031], ["O", "2e", 0, 0, 0.4022], ["O", "2f", 0.5, 0.5, 0.0942], ["O", "2f", 0.5, 0.5, 0.1898], ["O", "2f", 0.5, 0.5, 0.287], ["O", "2f", 0.5, 0.5, 0.3855]], "relaxed_in": "r²SCAN", "starting_structure": "a calculated one from the Alexandria database"}, "ground_state": {"method": "r²SCAN", "program": "dft", "energy_above_hull_meV_per_atom": 103, "magnetic_order": "none"}, "notes_on_the_results": {"notes": ["Without the coupling, neither edge is a threefold level that lies clear of the other bands, so no split-off energy is given.", "Spins at the valence edge: the band's two branches lie within 1 meV of each other. The edge lies 0.144 Å⁻¹ from Γ, where time reversal makes them meet, and 5.3 meV higher than the band there. That is more than the splitting, so the edge has been moved by something else, and no linear coefficient describes it.", "Spins at the conduction edge: the band's two branches lie within 1 meV of each other. Near A they have no splitting that is linear in k, or one with a coefficient under 0.05 eV Å. The fit gives about 0.032, which is too small to be resolved here."]}, "run_times": {"this_property": ["r²SCAN+SOC single point with band energies (29 atoms, 49 k-points, with a search for the band edges over many further k-points): 2.0 min on 16 vCPUs (AMD EPYC)."]}}